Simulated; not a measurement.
{"material": "amorphous Si₈₆Y₁₄ oxynitride with 72% N", "nominal_atomic_percent": {"N": 42.24, "O": 16.43, "Si": 35.55, "Y": 5.79}, "how_its_cells_were_made": "The learned potential PET-MAD-S 1.6 cooled 6 melts of about 103 atoms (starting temperature 3500 to 4200 K) at 77 to 93 K/ps, with its pressure corrected to DFT's, to 45% of their starting temperature, and then to 300 K in a few ps. VASP, in r²SCAN+rVV10 without spin, then relaxed each glass's atoms and volume at 0 K. Springs kept the hot anions from pairing. So fast a quench leaves more disorder than a real glass has, and the composition may really crystallise or unmix.", "cell": "Number 4 of 6. One cell's values scatter about the glass's.", "atoms_in_the_cell": {"N": 44, "O": 17, "Si": 37, "Y": 6}, "structure": {"method": "A learned potential's quench, last relaxed in r²SCAN+rVV10 by our DFT code.", "cubic_cell_side_angstrom": 10.779, "positions_angstrom": {"N": [[2.46, 2.73, 4.08], [7.34, 6.8, 9.07], [2.58, 1.93, 9.39], [2.64, 1.74, 1.63], [6.93, 9.7, 3.78], [0.64, 10.03, 5.6], [0.93, 9.26, 8.37], [1.67, 7.77, 3.72], [3.17, 10.51, 0.21], [0.41, 0.74, 3.08], [6.86, 5.01, 3.9], [6.5, 1.83, 4.42], [2.4, 5.14, 4.68], [4.76, 4.04, 3.27], [9.89, 9.21, 3.86], [4.5, 5.84, 10.39], [0.55, 9.1, 1.41], [3.02, 4.95, 1.76], [8.99, 5.59, 6.99], [8.29, 2.97, 6.22], [5.38, 8.37, 10.36], [0.53, 3.59, 2.6], [4.64, 7.03, 8.14], [0.13, 3.32, 5.56], [10.17, 6.58, 9.21], [8.38, 4.11, 9.29], [9.51, 4.92, 4.49], [2.53, 3.26, 6.88], [9.06, 8.26, 7.34], [4.49, 10.43, 8.62], [7.17, 2.27, 1.13], [9.1, 0.28, 1.28], [8.96, 2.44, 3.44], [9.4, 3.19, 0.8], [5.07, 1.86, 10.49], [5.0, 10.42, 5.52], [8.25, 7.23, 4.62], [6.75, 10.46, 10.77], [2.9, 7.75, 1.07], [9.31, 5.68, 2.09], [9.03, 8.99, 9.83], [2.1, 6.07, 8.98], [5.21, 0.37, 2.27], [4.75, 1.83, 7.56]], "O": [[2.96, 7.68, 6.04], [0.44, 5.18, 0.28], [2.94, 9.86, 2.81], [9.08, 0.6, 5.24], [2.72, 0.1, 6.93], [5.16, 3.87, 5.83], [0.52, 3.75, 8.73], [4.39, 4.34, 8.32], [0.6, 1.28, 7.68], [4.49, 6.71, 4.34], [8.04, 8.12, 2.08], [0.02, 7.27, 5.71], [8.63, 0.82, 9.31], [6.83, 4.79, 0.58], [0.58, 0.81, 0.25], [5.25, 6.58, 1.99], [6.73, 9.33, 8.18]], "Si": [[3.54, 0.22, 1.81], [1.49, 2.1, 2.83], [0.0, 10.7, 1.54], [3.02, 4.23, 3.29], [8.49, 10.55, 10.49], [4.23, 1.35, 9.16], [4.33, 0.3, 6.91], [7.9, 3.71, 0.12], [10.33, 8.32, 8.58], [5.78, 9.74, 9.49], [1.18, 10.47, 7.17], [8.72, 1.95, 1.8], [1.8, 3.66, 5.4], [1.99, 8.6, 2.21], [3.7, 6.32, 1.1], [8.18, 1.93, 4.89], [2.74, 6.8, 4.72], [9.22, 7.07, 6.09], [6.05, 1.06, 0.8], [5.65, 6.91, 9.55], [10.34, 4.45, 1.45], [9.35, 4.26, 6.0], [5.38, 5.67, 3.35], [10.37, 10.76, 4.45], [8.61, 5.66, 8.69], [8.41, 5.76, 3.58], [7.94, 8.35, 8.6], [10.24, 3.52, 3.92], [8.27, 8.69, 3.65], [3.7, 5.75, 8.8], [5.88, 0.19, 4.13], [4.26, 3.35, 7.06], [0.69, 5.37, 9.43], [5.94, 3.5, 4.43], [0.46, 8.49, 4.75], [1.61, 2.57, 8.15], [2.16, 1.09, 0.06]], "Y": [[5.98, 8.82, 1.74], [5.02, 8.1, 6.16], [9.31, 2.36, 8.2], [9.8, 7.47, 0.84], [2.91, 8.62, 9.7], [4.94, 3.8, 0.82]]}}, "density": {"method": "The volume that VASP's r²SCAN+rVV10 gave after the learned potential's quench.", "known_error": "It was 4% from the measured density (root mean square) in 45 oxide glasses and dense films.", "g_per_cm3": 3.26}, "thermal_conductivity": {"method": "Calculated by the harmonic theory of Allen and Feldman, in r²SCAN+rVV10 without spin, by our plane-wave PAW DFT code. That relaxed the cell's atoms again at its volume, to 0.003 eV/Å, and found its force constants by perturbation theory, at 500 eV and Γ. They were interpolated to 4×4×4 wavevectors, with the long-ranged forces of the Born charges. A mode's diffusivity sums its couplings to the others by the heat flux, and we gave that sum's delta function a Gaussian's standard deviation of 1.6 meV, which is four spacings of the lower half of the modes. The modes have Bose–Einstein statistics, and the structure is frozen at every temperature. Anharmonicity, the long free paths of sound waves, any electrons' heat and a film's interfaces are left out.", "known_error": "It usually reads low, and it failed its check on films. For about 55 bulk oxide glasses at room temperature, it gave a median 0.8 of the measured value, and 0.65 to 1.1 for eight in ten. About a quarter of those were measured as diffusivities, which we multiplied by our own heat capacities. For 19 oxide and nitride films the median was 0.8 too, but that range was 0.5 to 1.6, and it predicted the changes between one laboratory's films no better than assuming none. In–Zn and In–Ga–Zn oxides read 0.45 to 0.75, and no oxide of Hf or Zr could be checked. Other temperatures are nearly unchecked, and the cold values can be much lower still, as Si₃N₄'s was at 100 K.", "at_300_k_w_per_m_k": 1.04, "along_x_y_and_z_at_300_k_w_per_m_k": [1.07, 1.06, 0.982], "by_temperature_w_per_m_k": {"100 K": 0.402, "150 K": 0.629, "200 K": 0.805, "250 K": 0.938, "300 K": 1.04, "400 K": 1.18, "500 K": 1.26, "600 K": 1.32}}, "dielectric_response": {"method": "Perturbation theory in r²SCAN+rVV10 by our DFT code, on a shifted 2×2×2 mesh, with the ions' part from the harmonic modes at Γ. One soft mode can dominate that part in a cell.", "known_error": "These weren't themselves checked against measurements. In 356 oxide cells both constants were a median 2% above those of a method in VASP, whose static constant erred by about 25% against measured oxides. That one was 1.6 to 1.8 times too high for five of nine films with much La or Zr, and only 0.4 to 0.6 of the four highest measured constants, those of Nb₂O₅, SrTa₂O₆, LaLuO₃ and a bismuth borate.", "electronic_dielectric_constant": 3.81, "static_dielectric_constant": 8.88, "mean_born_charges_e": {"N": -2.42, "O": -2.06, "Si": 3.23, "Y": 3.65}}, "run_times": ["r²SCAN+rVV10 relaxation, perturbation theory with a field and Allen–Feldman sums in our DFT code (104 atoms): 458 s on 16 vCPUs (AMD EPYC)."]}